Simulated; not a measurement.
{"formula": "Ca2Ru2O7", "space_group": "Ima2", "property": "shifts of the vibrations at Γ with pressure", "method": {"name": "harmonic modes at Γ, from force constants by displacements in r²SCAN, in cells with 2% less and more volume, with the shape and atoms relaxed, in the same magnetic order", "program": "The DFT code, with our own scripts for the modes and their slopes", "known_error": "We haven't tested a magnet's slopes against measurement, but in 14 insulators without moments, half of 62 measured slopes, all under 10 cm⁻¹ per GPa, were met within 0.4."}, "notes": ["A Grüneisen parameter is −d ln ν/d ln V, and a slope is that times the frequency over the bulk modulus, both at zero pressure and 0 K.", "In our tests, two codes' Grüneisen parameters differed by up to 0.15 for lines above 170 cm⁻¹, and mostly by up to 0.4 for those from 90 to 150, and none under 90 was compared. For a line near 90 cm⁻¹ that pressure softens fast, they were −5.9 and −4.4.", "Polar modes are taken at their transverse frequencies.", "The remaining notes are on the crystal's structure and ground state.", "r²SCAN can choose the wrong magnetic order, or give one to a crystal that really has none."], "caution": "The crystal's structure or ground state is in some doubt; see the notes after the results.", "values": {"highest_mode_slope_cm-1_per_GPa": 5.7, "highest_mode_gruneisen_parameter": 1.09, "least_gruneisen_parameter_of_modes_from_50_cm-1": null, "modes": [{"frequency_cm-1": 74, "symmetry": "B2", "allowed_in": "Raman and infrared", "gruneisen_parameter": null, "slope_cm-1_per_GPa": null, "kinetic_energy_and_motion": "Ca 94%"}, {"frequency_cm-1": 84, "symmetry": "A1", "allowed_in": "Raman and infrared", "gruneisen_parameter": null, "slope_cm-1_per_GPa": null, "kinetic_energy_and_motion": "Ca 96%"}, {"frequency_cm-1": 98, "symmetry": "B1", "allowed_in": "Raman and infrared", "gruneisen_parameter": 1.9, "slope_cm-1_per_GPa": 1.2, "kinetic_energy_and_motion": "Ca 79%"}, {"frequency_cm-1": 108, "symmetry": "B2", "allowed_in": "Raman and infrared", "gruneisen_parameter": null, "slope_cm-1_per_GPa": null, "kinetic_energy_and_motion": "Ca 71%, O 27%"}, {"frequency_cm-1": 125, "symmetry": "A2", "allowed_in": "Raman", "gruneisen_parameter": 0.6, "slope_cm-1_per_GPa": 0.5, "kinetic_energy_and_motion": "Ru 64%, Ca 23%"}, {"frequency_cm-1": 126, "symmetry": "B1", "allowed_in": "Raman and infrared", "gruneisen_parameter": -0.2, "slope_cm-1_per_GPa": -0.1, "kinetic_energy_and_motion": "Ca 44%, Ru 35%, O 21%"}, {"frequency_cm-1": 129, "symmetry": "A2", "allowed_in": "Raman", "gruneisen_parameter": 1.5, "slope_cm-1_per_GPa": 1.2, "kinetic_energy_and_motion": "Ca 63%, Ru 28%"}, {"frequency_cm-1": 138, "symmetry": "B2", "allowed_in": "Raman and infrared", "gruneisen_parameter": 0.0, "slope_cm-1_per_GPa": 0.0, "kinetic_energy_and_motion": "Ru 80%"}, {"frequency_cm-1": 143, "symmetry": "A1", "allowed_in": "Raman and infrared", "gruneisen_parameter": 0.5, "slope_cm-1_per_GPa": 0.5, "kinetic_energy_and_motion": "Ru 66%, Ca 19%, O 15%"}, {"frequency_cm-1": 145, "symmetry": "B1", "allowed_in": "Raman and infrared", "gruneisen_parameter": -0.4, "slope_cm-1_per_GPa": -0.4, "kinetic_energy_and_motion": "O 74%, Ru 18%"}, {"frequency_cm-1": 155, "symmetry": "A2", "allowed_in": "Raman", "gruneisen_parameter": 0.4, "slope_cm-1_per_GPa": 0.4, "kinetic_energy_and_motion": "O 90%"}, {"frequency_cm-1": 160, "symmetry": "A1", "allowed_in": "Raman and infrared", "gruneisen_parameter": 1.9, "slope_cm-1_per_GPa": 2.0, "kinetic_energy_and_motion": "Ca 54%, Ru 44%"}, {"frequency_cm-1": 165, "symmetry": "B1", "allowed_in": "Raman and infrared", "gruneisen_parameter": -0.3, "slope_cm-1_per_GPa": -0.4, "kinetic_energy_and_motion": "O 47%, Ru 27%, Ca 26%"}, {"frequency_cm-1": 184, "symmetry": "A2", "allowed_in": "Raman", "gruneisen_parameter": 0.75, "slope_cm-1_per_GPa": 0.9, "kinetic_energy_and_motion": "Ca 54%, Ru 28%, O 18%"}, {"frequency_cm-1": 187, "symmetry": "A1", "allowed_in": "Raman and infrared", "gruneisen_parameter": 1.58, "slope_cm-1_per_GPa": 1.9, "kinetic_energy_and_motion": "Ca 77%, Ru 16%"}, {"frequency_cm-1": 188, "symmetry": "B2", "allowed_in": "Raman and infrared", "gruneisen_parameter": 0.18, "slope_cm-1_per_GPa": 0.2, "kinetic_energy_and_motion": "Ca 39%, O 36%, Ru 25%"}, {"frequency_cm-1": 204, "symmetry": "A2", "allowed_in": "Raman", "gruneisen_parameter": 0.11, "slope_cm-1_per_GPa": 0.1, "kinetic_energy_and_motion": "O 93%"}, {"frequency_cm-1": 214, "symmetry": "B2", "allowed_in": "Raman and infrared", "gruneisen_parameter": 0.29, "slope_cm-1_per_GPa": 0.4, "kinetic_energy_and_motion": "Ca 44%, Ru 34%, O 22%"}, {"frequency_cm-1": 223, "symmetry": "B1", "allowed_in": "Raman and infrared", "gruneisen_parameter": 1.65, "slope_cm-1_per_GPa": 2.4, "kinetic_energy_and_motion": "O 47%, Ca 35%, Ru 18%"}, {"frequency_cm-1": 224, "symmetry": "A1", "allowed_in": "Raman and infrared", "gruneisen_parameter": 0.36, "slope_cm-1_per_GPa": 0.5, "kinetic_energy_and_motion": "O 64%, Ru 30%"}, {"frequency_cm-1": 252, "symmetry": "A2", "allowed_in": "Raman", "gruneisen_parameter": 2.0, "slope_cm-1_per_GPa": 3.2, "kinetic_energy_and_motion": "O 38%, Ca 38%, Ru 24%"}, {"frequency_cm-1": 253, "symmetry": "B2", "allowed_in": "Raman and infrared", "gruneisen_parameter": 2.12, "slope_cm-1_per_GPa": 3.4, "kinetic_energy_and_motion": "Ca 56%, O 34%"}, {"frequency_cm-1": 258, "symmetry": "B1", "allowed_in": "Raman and infrared", "gruneisen_parameter": 1.47, "slope_cm-1_per_GPa": 2.4, "kinetic_energy_and_motion": "O 44%, Ru 29%, Ca 28%"}, {"frequency_cm-1": 262, "symmetry": "A1", "allowed_in": "Raman and infrared", "gruneisen_parameter": 0.59, "slope_cm-1_per_GPa": 1.0, "kinetic_energy_and_motion": "O 75%, Ru 20%"}, {"frequency_cm-1": 280, "symmetry": "B2", "allowed_in": "Raman and infrared", "gruneisen_parameter": 0.7, "slope_cm-1_per_GPa": 1.3, "kinetic_energy_and_motion": "O 96%"}, {"frequency_cm-1": 289, "symmetry": "B1", "allowed_in": "Raman and infrared", "gruneisen_parameter": 1.47, "slope_cm-1_per_GPa": 2.7, "kinetic_energy_and_motion": "O 96%"}, {"frequency_cm-1": 303, "symmetry": "A1", "allowed_in": "Raman and infrared", "gruneisen_parameter": 1.56, "slope_cm-1_per_GPa": 3.0, "kinetic_energy_and_motion": "O 76%"}, {"frequency_cm-1": 306, "symmetry": "B1", "allowed_in": "Raman and infrared", "gruneisen_parameter": 0.53, "slope_cm-1_per_GPa": 1.0, "kinetic_energy_and_motion": "O 89%"}, {"frequency_cm-1": 315, "symmetry": "A2", "allowed_in": "Raman", "gruneisen_parameter": 1.26, "slope_cm-1_per_GPa": 2.5, "kinetic_energy_and_motion": "O 94%"}, {"frequency_cm-1": 315, "symmetry": "B2", "allowed_in": "Raman and infrared", "gruneisen_parameter": 1.0, "slope_cm-1_per_GPa": 2.0, "kinetic_energy_and_motion": "O 72%, Ru 22%"}, {"frequency_cm-1": 319, "symmetry": "A1", "allowed_in": "Raman and infrared", "gruneisen_parameter": 0.69, "slope_cm-1_per_GPa": 1.4, "kinetic_energy_and_motion": "O 97%"}, {"frequency_cm-1": 320, "symmetry": "B2", "allowed_in": "Raman and infrared", "gruneisen_parameter": 0.68, "slope_cm-1_per_GPa": 1.4, "kinetic_energy_and_motion": "O 76%, Ru 19%"}, {"frequency_cm-1": 327, "symmetry": "A2", "allowed_in": "Raman", "gruneisen_parameter": 0.25, "slope_cm-1_per_GPa": 0.5, "kinetic_energy_and_motion": "O 97%"}, {"frequency_cm-1": 352, "symmetry": "B1", "allowed_in": "Raman and infrared", "gruneisen_parameter": 0.86, "slope_cm-1_per_GPa": 1.9, "kinetic_energy_and_motion": "O 94%"}, {"frequency_cm-1": 356, "symmetry": "A1", "allowed_in": "Raman and infrared", "gruneisen_parameter": 1.35, "slope_cm-1_per_GPa": 3.1, "kinetic_energy_and_motion": "O 88%"}, {"frequency_cm-1": 360, "symmetry": "B2", "allowed_in": "Raman and infrared", "gruneisen_parameter": 1.2, "slope_cm-1_per_GPa": 2.8, "kinetic_energy_and_motion": "O 57%, Ru 36%"}, {"frequency_cm-1": 373, "symmetry": "B1", "allowed_in": "Raman and infrared", "gruneisen_parameter": 0.69, "slope_cm-1_per_GPa": 1.6, "kinetic_energy_and_motion": "O 55%, Ru 35%"}, {"frequency_cm-1": 376, "symmetry": "A2", "allowed_in": "Raman", "gruneisen_parameter": 1.14, "slope_cm-1_per_GPa": 2.8, "kinetic_energy_and_motion": "O 99%"}, {"frequency_cm-1": 377, "symmetry": "B2", "allowed_in": "Raman and infrared", "gruneisen_parameter": 1.4, "slope_cm-1_per_GPa": 3.4, "kinetic_energy_and_motion": "Ru 39%, O 36%, Ca 25%"}, {"frequency_cm-1": 387, "symmetry": "B1", "allowed_in": "Raman and infrared", "gruneisen_parameter": 1.68, "slope_cm-1_per_GPa": 4.2, "kinetic_energy_and_motion": "O 69%, Ca 21%"}, {"frequency_cm-1": 417, "symmetry": "B1", "allowed_in": "Raman and infrared", "gruneisen_parameter": 1.6, "slope_cm-1_per_GPa": 4.3, "kinetic_energy_and_motion": "O 60%, Ru 27%"}, {"frequency_cm-1": 422, "symmetry": "A2", "allowed_in": "Raman", "gruneisen_parameter": 0.97, "slope_cm-1_per_GPa": 2.6, "kinetic_energy_and_motion": "O 69%, Ru 29%"}, {"frequency_cm-1": 428, "symmetry": "B2", "allowed_in": "Raman and infrared", "gruneisen_parameter": 0.88, "slope_cm-1_per_GPa": 2.4, "kinetic_energy_and_motion": "O 83%"}, {"frequency_cm-1": 431, "symmetry": "A1", "allowed_in": "Raman and infrared", "gruneisen_parameter": 0.94, "slope_cm-1_per_GPa": 2.6, "kinetic_energy_and_motion": "O 77%, Ru 22%"}, {"frequency_cm-1": 447, "symmetry": "B2", "allowed_in": "Raman and infrared", "gruneisen_parameter": 1.29, "slope_cm-1_per_GPa": 3.7, "kinetic_energy_and_motion": "O 71%, Ru 16%"}, {"frequency_cm-1": 458, "symmetry": "A1", "allowed_in": "Raman and infrared", "gruneisen_parameter": 1.06, "slope_cm-1_per_GPa": 3.1, "kinetic_energy_and_motion": "O 89%"}, {"frequency_cm-1": 460, "symmetry": "B2", "allowed_in": "Raman and infrared", "gruneisen_parameter": 0.83, "slope_cm-1_per_GPa": 2.4, "kinetic_energy_and_motion": "O 71%, Ru 27%"}, {"frequency_cm-1": 463, "symmetry": "A1", "allowed_in": "Raman and infrared", "gruneisen_parameter": 1.15, "slope_cm-1_per_GPa": 3.4, "kinetic_energy_and_motion": "O 91%"}, {"frequency_cm-1": 467, "symmetry": "A2", "allowed_in": "Raman", "gruneisen_parameter": 1.26, "slope_cm-1_per_GPa": 3.8, "kinetic_energy_and_motion": "O 86%"}, {"frequency_cm-1": 499, "symmetry": "B1", "allowed_in": "Raman and infrared", "gruneisen_parameter": 1.53, "slope_cm-1_per_GPa": 4.9, "kinetic_energy_and_motion": "O 76%, Ru 20%; stretches Ru–O"}, {"frequency_cm-1": 530, "symmetry": "B2", "allowed_in": "Raman and infrared", "gruneisen_parameter": 1.54, "slope_cm-1_per_GPa": 5.2, "kinetic_energy_and_motion": "O 83%; stretches Ru–O"}, {"frequency_cm-1": 539, "symmetry": "B1", "allowed_in": "Raman and infrared", "gruneisen_parameter": 1.99, "slope_cm-1_per_GPa": 6.8, "kinetic_energy_and_motion": "O 93%; stretches Ru–O"}, {"frequency_cm-1": 553, "symmetry": "B2", "allowed_in": "Raman and infrared", "gruneisen_parameter": 1.98, "slope_cm-1_per_GPa": 7.0, "kinetic_energy_and_motion": "O 92%; stretches Ru–O"}, {"frequency_cm-1": 555, "symmetry": "A1", "allowed_in": "Raman and infrared", "gruneisen_parameter": 1.93, "slope_cm-1_per_GPa": 6.9, "kinetic_energy_and_motion": "O 92%; stretches Ru–O"}, {"frequency_cm-1": 572, "symmetry": "A2", "allowed_in": "Raman", "gruneisen_parameter": 1.79, "slope_cm-1_per_GPa": 6.6, "kinetic_energy_and_motion": "O 98%; stretches Ru–O"}, {"frequency_cm-1": 597, "symmetry": "A2", "allowed_in": "Raman", "gruneisen_parameter": 1.89, "slope_cm-1_per_GPa": 7.2, "kinetic_energy_and_motion": "O 97%; stretches Ru–O"}, {"frequency_cm-1": 620, "symmetry": "A1", "allowed_in": "Raman and infrared", "gruneisen_parameter": 1.37, "slope_cm-1_per_GPa": 5.5, "kinetic_energy_and_motion": "O 100%; stretches Ru–O"}, {"frequency_cm-1": 641, "symmetry": "B1", "allowed_in": "Raman and infrared", "gruneisen_parameter": 1.65, "slope_cm-1_per_GPa": 6.8, "kinetic_energy_and_motion": "O 99%; stretches Ru–O"}, {"frequency_cm-1": 670, "symmetry": "B2", "allowed_in": "Raman and infrared", "gruneisen_parameter": 1.45, "slope_cm-1_per_GPa": 6.2, "kinetic_energy_and_motion": "O 99%; stretches Ru–O"}, {"frequency_cm-1": 673, "symmetry": "A1", "allowed_in": "Raman and infrared", "gruneisen_parameter": 1.83, "slope_cm-1_per_GPa": 7.9, "kinetic_energy_and_motion": "O 97%; stretches Ru–O"}, {"frequency_cm-1": 756, "symmetry": "A2", "allowed_in": "Raman", "gruneisen_parameter": 1.27, "slope_cm-1_per_GPa": 6.1, "kinetic_energy_and_motion": "O 100%; stretches Ru–O"}, {"frequency_cm-1": 782, "symmetry": "A1", "allowed_in": "Raman and infrared", "gruneisen_parameter": 1.26, "slope_cm-1_per_GPa": 6.3, "kinetic_energy_and_motion": "O 100%; stretches Ru–O"}, {"frequency_cm-1": 820, "symmetry": "B2", "allowed_in": "Raman and infrared", "gruneisen_parameter": 1.09, "slope_cm-1_per_GPa": 5.7, "kinetic_energy_and_motion": "O 100%; stretches Ru–O"}], "bulk_modulus_GPa": 156, "percent_change_of_axes_for_1_percent_of_volume": {"a": 0.31, "b": 0.45, "c": 0.24}}, "structure": {"cell": {"a": 10.087, "b": 7.385, "c": 7.158}, "sites": [["Ca", "4a", 0, 0, 0], ["Ca", "4b", 0.25, 0.2316, 0.2523], ["Ru", "4a", 0, 0, 0.5037], ["Ru", "4b", 0.25, 0.7497, 0.7536], ["O", "4b", 0.25, 0.6631, 0.5013], ["O", "8c", 0.0949, 0.229, 0.5], ["O", "8c", 0.1173, 0.57, 0.2031], ["O", "8c", 0.1186, 0.5609, 0.7931]], "relaxed_in": "r²SCAN", "starting_structure": "a guess, made by putting other elements into another crystal's structure, and relaxing or resizing it with learned potentials"}, "ground_state": {"method": "r²SCAN", "program": "dft", "energy_above_hull_meV_per_atom": 0, "magnetic_order": "antiferromagnetic"}, "notes_on_the_results": {"notes": ["The lines at 74, 84 and 108 cm⁻¹ move too unevenly on the two sides to have a single slope. Squeezing and stretching give Grüneisen parameters of 1.03 and −1.34 at 74 cm⁻¹; 0.59 and −3.67 at 84 cm⁻¹; 2.21 and 0.53 at 108 cm⁻¹. Any other figure for such a line is the mean of the two sides', and counts as no value.", "A separate calculation of its harmonic spectrum, by frozen waves, found no imaginary mode at its own wavevectors.", "The remaining notes are on the crystal's structure and ground state.", "The crystal's relaxation began in space group Imma with 22 atoms in the primitive cell, and didn't keep that symmetry.", "Without a U, the gap in r²SCAN of a compound with moments on an open d shell can be several times too narrow.", "The ground state leaves out spin–orbit coupling, which is strong on Ru, and can change or remove the moments, and with them the order and any gap."]}, "run_times": {"this_property": ["r²SCAN relaxation in a fixed cell, 6 runs (44 atoms, 72 k-points, spin-polarised): from 75 s (2 steps) to 2.4 min (7 steps) on 16 vCPUs (AMD EPYC), summing to 12 min.", "r²SCAN finite-difference Γ-point phonons with their ground state, 3 runs (44 atoms, 72 k-points, spin-polarised): 27 to 70 min each on 16 vCPUs, summing to 2.6 h.", "Together these used 45 vCPU-hours."]}}